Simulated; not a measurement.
{"formula": "RbInGa2Br8", "space_group": "P-3", "property": "Bader charges", "method": {"name": "r²SCAN+rVV10, with Bader's analysis of the density", "program": "our DFT code", "known_error": "In our tests on over 100 crystals, our DFT code's and VASP's mean charges of an element differed by 0.01 e in the median, and by about 0.3 e at most, in perchlorates, where our DFT code's match a calculation with all the electrons."}, "notes": ["A Bader charge is not an oxidation state: in a salt it's usually smaller, and in an alloy it also counts how the atoms share the space.", "Our own script averages the atoms' charges, and gives any maximum of the density on a bond between two like atoms of a non-metal or metalloid to those atoms.", "The remaining notes are on the crystal's structure and ground state.", "The gap of a halide in r²SCAN+rVV10 is typically 25 to 35% too narrow, by our tests."], "values": {"mean_charges_e": {"Rb": 0.89, "In": 0.77, "Ga": 1.39, "Br": -0.56}, "mean_basin_volumes_Å3": {"Rb": 32.0, "In": 33.0, "Ga": 12.7, "Br": 39.5}}, "structure": {"cell": {"a": 6.743, "c": 10.759}, "sites": [["Rb", "1a", 0, 0, 0], ["In", "1b", 0, 0, 0.5], ["Ga", "2d", "1/3", "2/3", 0.2194], ["Br", "2d", "1/3", "2/3", 0.0028], ["Br", "6g", -0.0017, 0.3437, 0.2883]], "relaxed_in": "r²SCAN+rVV10", "starting_structure": "a calculated one from the Alexandria database"}, "ground_state": {"method": "r²SCAN+rVV10", "program": "our DFT code", "energy_above_hull_meV_per_atom": 26, "magnetic_order": "none"}, "notes_on_the_results": {"notes": ["The basins leave out 4% of the cell, where the density is under 0.001 electrons per bohr³."]}, "run_times": {"this_property": ["Our DFT code, r²SCAN+rVV10 single point with Bader charges (12 atoms, 150 k-points): 15 s on 16 vCPUs (Intel Xeon)."]}}